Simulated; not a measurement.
{"material": "amorphous Nb₅₃Ta₄₇ oxide", "family": "optical oxide films and glasses", "design": {"base": "Nb", "second": "Ta", "second_percent": 47, "third": null, "third_percent": 0, "fourth": null, "fourth_percent": 0}, "nominal_atomic_percent": {"Nb": 15.14, "O": 71.43, "Ta": 13.43}, "method": "One cell of this glass, which learned potentials quenched from the melt and DFT then relaxed. One cell's values scatter about the glass's. Springs kept the hot anions from pairing. So fast a quench leaves more disorder than a real glass has, and the composition may really crystallise or unmix. VASP then calculated the cells in r²SCAN+rVV10 at one k-point, without spin. A cell counts as relaxed if no force is over 0.15 eV/Å. A learned potential proposes how the ions follow a strain or a field, and directions in which it slides are pinned. That can leave one cell's modulus a fifth too high. The moduli are Voigt's averages, an upper bound. Neighbours are counted within 1.32 times the cation's usual distance to its three nearest anions, and their means are over the cations. The mean bond length averages each kind of bond's median. The formation energy is from the elements' crystals and molecules, whose runs had their own cutoff and k-meshes, with no correction. The electrons' responses are plain r²SCAN's. The spectrum is of independent electrons on a finer mesh, with the empty bands raised by HSE06's shift. Tauc's line is fitted where α is 30,000 to 200,000 per cm, and no gap is given where it ends well below the cells' lowest transitions. The index is at 633 nm, from ε∞ in a finite field, with that spectrum's dispersion.", "check_against_measurements": {"summary": "Against measurements on dense films and bulk glasses of oxides and oxynitrides, this method's mean error, and its root-mean-square error in a change, were: density 1% low and 5% (45 cases); Young's modulus 18% low and 21% (29 cases); index 1% high and 3% (34 cases); dielectric constant κ 3% low and 37% (76 cases); Tauc gap 13% low and 23% (31 cases, and 1 with no value). Over amorphous materials of all sorts, they were 1% high and 2% for 50 bond lengths, and 1% high and 13% for 53 coordination numbers. No formation energy or thermal conductivity was compared.", "properties": {"density": {"bar": "met", "least_change_taken_as_resolved": "12%"}, "Young's modulus": {"bar": "missed, with an error in a change of 21% (23% among films), against a bar of 11% and 64% for predicting no change", "least_change_taken_as_resolved": "26%"}, "refractive index": {"bar": "missed, with an error in a change of 4.1% among films, against a bar of 3.5% and 19% for predicting no change", "least_change_taken_as_resolved": "7%"}, "dielectric constant κ": {"bar": "missed, with an error in a change of 37% (45% among films), against a bar of 15% and 90% for predicting no change", "least_change_taken_as_resolved": "57%"}, "Tauc gap": {"bar": "missed, with an error in a change of 23%, against a bar of 9% and 39% for predicting no change", "least_change_taken_as_resolved": "26%"}, "mean bond length": {"bar": "missed, with an error in a change of 2.7% among films, against a bar of 2% and 22% for predicting no change", "least_change_taken_as_resolved": "4%"}, "mean coordination number": {"bar": "missed, with an error in a change of 13% (15% among films), against a bar of 10% and 69% for predicting no change", "least_change_taken_as_resolved": "17%"}}}, "atoms_in_the_cell": {"Nb": 15, "O": 70, "Ta": 13}, "density_g_per_cm3": 5.363, "youngs_modulus_gpa": 73.904, "mean_coordination": 5.536, "mean_bond_length_angstrom": 1.94, "formation_energy_ev_per_atom": -2.906, "static_dielectric_constant": 19.21, "refractive_index": 2.081, "tauc_gap_ev": 4.036, "bulk_modulus_gpa": 48.096, "shear_modulus_gpa": 29.707, "electronic_dielectric_constant": 4.117, "hse06_gap_between_levels_at_gamma_ev": 4.328, "failures": [], "structure_from_the_learned_potential": {"cubic_cell_side_angstrom": 11.465, "positions_angstrom": {"Nb": [[9.394, 11.423, 1.092], [9.127, 4.845, 2.423], [5.419, 2.935, 5.844], [1.358, 3.77, 2.168], [11.318, 9.798, 2.859], [3.092, 6.058, 7.861], [2.759, 5.129, 11.192], [8.593, 9.141, 5.224], [0.392, 1.168, 4.076], [1.137, 2.145, 10.295], [7.511, 5.874, 6.318], [1.087, 10.287, 11.321], [6.988, 11.409, 7.753], [0.213, 7.637, 8.728], [3.79, 7.956, 10.413]], "O": [[1.78, 3.992, 10.026], [7.264, 8.781, 3.884], [2.862, 4.313, 7.353], [1.213, 5.598, 0.971], [2.094, 7.104, 4.86], [10.52, 2.362, 4.676], [9.111, 4.518, 4.219], [0.809, 10.809, 4.194], [0.398, 3.547, 6.802], [6.907, 6.286, 4.619], [3.739, 2.131, 6.124], [8.048, 0.382, 2.642], [1.685, 2.155, 3.155], [2.901, 9.443, 10.927], [1.236, 1.305, 5.778], [10.79, 11.134, 11.307], [11.34, 5.514, 5.202], [1.297, 10.536, 1.672], [1.305, 6.492, 7.368], [6.568, 8.179, 1.309], [4.554, 4.347, 4.876], [9.654, 7.639, 5.424], [10.697, 0.518, 2.454], [1.86, 0.442, 10.746], [0.178, 8.24, 3.791], [3.187, 3.937, 0.97], [5.707, 8.253, 10.366], [2.216, 6.944, 9.62], [9.153, 7.542, 11.404], [0.44, 9.15, 9.749], [4.261, 7.758, 8.438], [7.23, 7.922, 6.621], [4.208, 5.321, 9.625], [3.7, 6.769, 0.37], [6.352, 6.044, 7.956], [7.506, 2.929, 9.397], [9.817, 10.104, 4.327], [5.749, 9.914, 7.786], [6.076, 2.096, 4.184], [7.992, 3.252, 2.056], [0.071, 8.5, 6.995], [9.756, 5.084, 0.408], [6.93, 4.117, 6.1], [9.321, 2.667, 6.983], [9.2, 5.261, 6.76], [2.153, 1.797, 8.593], [4.66, 6.913, 3.255], [10.957, 1.837, 9.515], [5.524, 3.296, 10.778], [8.097, 10.456, 6.539], [5.856, 1.386, 1.109], [9.803, 4.18, 9.259], [11.082, 4.005, 2.53], [7.463, 5.535, 10.123], [11.317, 6.424, 10.396], [0.86, 2.635, 0.598], [4.013, 6.447, 6.285], [0.304, 8.468, 0.985], [7.551, 5.906, 2.183], [9.655, 9.702, 1.846], [6.094, 0.469, 9.606], [7.938, 10.334, 0.073], [6.349, 1.255, 6.724], [7.767, 8.628, 9.24], [8.564, 0.576, 8.681], [5.36, 3.477, 7.861], [8.406, 1.413, 0.045], [2.342, 4.861, 3.436], [9.871, 7.041, 8.645], [10.18, 6.504, 2.461]], "Ta": [[6.233, 8.155, 8.239], [11.083, 6.76, 0.835], [7.593, 8.594, 11.2], [6.643, 1.711, 10.812], [2.06, 2.556, 6.949], [9.262, 2.346, 8.754], [10.313, 3.956, 5.775], [3.542, 5.94, 4.433], [6.526, 7.277, 2.984], [6.955, 1.814, 2.569], [0.274, 7.306, 5.473], [5.967, 4.428, 9.294], [9.342, 5.76, 10.072]]}}, "structure_relaxed_by_dft": {"cubic_cell_side_angstrom": 11.464, "positions_angstrom": {"Nb": [[9.371, 11.417, 1.091], [9.155, 4.842, 2.456], [5.506, 3.01, 5.839], [1.367, 3.752, 2.174], [11.282, 9.764, 2.865], [3.093, 6.066, 7.872], [2.759, 5.134, 11.193], [8.524, 9.115, 5.226], [0.387, 1.125, 4.083], [1.184, 2.136, 10.272], [7.661, 5.976, 6.285], [1.084, 10.276, 11.352], [6.966, 11.42, 7.739], [0.18, 7.624, 8.739], [3.795, 7.955, 10.423]], "O": [[1.829, 4.01, 9.99], [7.227, 8.816, 3.85], [2.832, 4.34, 7.322], [1.212, 5.616, 0.962], [2.05, 7.099, 4.88], [10.499, 2.294, 4.699], [9.103, 4.525, 4.271], [0.761, 10.76, 4.229], [0.429, 3.493, 6.77], [6.895, 6.343, 4.626], [3.794, 2.191, 6.067], [8.066, 0.4, 2.632], [1.66, 2.128, 3.128], [2.91, 9.433, 10.975], [1.29, 1.283, 5.752], [10.802, 11.123, 11.326], [11.33, 5.471, 5.219], [1.312, 10.503, 1.706], [1.284, 6.526, 7.397], [6.557, 8.148, 1.278], [4.589, 4.419, 4.883], [9.494, 7.504, 5.444], [10.698, 0.478, 2.46], [1.871, 0.446, 10.782], [0.121, 8.204, 3.805], [3.172, 3.935, 0.982], [5.725, 8.22, 10.337], [2.229, 6.929, 9.65], [9.157, 7.539, 11.394], [0.465, 9.132, 9.748], [4.247, 7.776, 8.45], [7.222, 7.974, 6.603], [4.238, 5.357, 9.592], [3.75, 6.744, 0.362], [6.445, 6.086, 7.928], [7.482, 2.934, 9.382], [9.792, 10.023, 4.333], [5.735, 9.924, 7.759], [6.133, 2.168, 4.171], [8.047, 3.263, 2.02], [11.407, 8.46, 6.997], [9.772, 5.107, 0.431], [6.979, 4.218, 6.071], [9.351, 2.614, 7.044], [9.256, 5.182, 6.853], [2.224, 1.802, 8.586], [4.627, 6.939, 3.243], [11.004, 1.787, 9.497], [5.479, 3.303, 10.727], [8.05, 10.489, 6.482], [5.856, 1.422, 1.098], [9.793, 4.118, 9.329], [11.079, 4.005, 2.552], [7.451, 5.546, 10.158], [11.312, 6.409, 10.376], [0.854, 2.697, 0.552], [3.988, 6.494, 6.298], [0.266, 8.493, 0.965], [7.592, 5.919, 2.225], [9.624, 9.686, 1.84], [6.043, 0.465, 9.585], [7.919, 10.34, 0.085], [6.371, 1.319, 6.736], [7.761, 8.69, 9.222], [8.536, 0.525, 8.702], [5.363, 3.559, 7.808], [8.411, 1.41, 11.448], [2.336, 4.847, 3.446], [9.812, 7.018, 8.656], [10.212, 6.506, 2.481]], "Ta": [[6.219, 8.165, 8.239], [11.071, 6.756, 0.834], [7.598, 8.591, 11.186], [6.608, 1.72, 10.779], [2.126, 2.54, 6.921], [9.271, 2.286, 8.819], [10.307, 3.892, 5.808], [3.532, 5.956, 4.439], [6.505, 7.281, 2.98], [6.977, 1.846, 2.546], [0.228, 7.261, 5.483], [5.989, 4.462, 9.274], [9.339, 5.736, 10.074]]}}, "run_times": ["melt and quench on the learned potential PET-MAD-S 1.6 (with VASP's single points, to correct its pressure), 5 runs (98 atoms): 7,313 to 8,286 s each on 4 vCPUs (AMD EPYC).", "r²SCAN+rVV10 relaxation in VASP, 6 runs (98 atoms): 342 to 1,581 s each on 16 vCPUs (AMD EPYC).", "r²SCAN response to a field in VASP, 4 runs (98 atoms): 1,328 to 3,802 s each on 16 vCPUs (AMD EPYC, Intel Xeon).", "r²SCAN response to a field in VASP (again, by damped steps, as the Born charges had missed their sum rule), 2 runs (98 atoms): 6,136 to 6,689 s each on 16 vCPUs (AMD EPYC).", "r²SCAN+rVV10 force constants in VASP, 4 runs (98 atoms): 572 to 1,196 s each on 16 vCPUs (AMD EPYC, Intel Xeon).", "r²SCAN+rVV10 elastic constants in VASP, 6 runs (98 atoms): 1,149 to 1,947 s each on 16 vCPUs (AMD EPYC, Intel Xeon).", "HSE06 levels in VASP, 4 runs (98 atoms): 222 to 351 s each on 16 vCPUs (AMD EPYC, Intel Xeon).", "r²SCAN optical spectrum in VASP, 4 runs (98 atoms): 706 to 1,105 s each on 16 vCPUs (AMD EPYC, Intel Xeon).", "melt and quench on the learned potential PET-MAD-S 1.6 (98 atoms): 7,165 s on 4 vCPUs (AMD EPYC)."]}